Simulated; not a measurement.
{"step": "SiH2I2* → SiHI2* + H*", "covered_by": "Me-amd*, 5 in the cell, or 3.2 a nm²", "abbreviations": {"Me-amd": "N,N'-dimethylacetamidinate, C4H9N2"}, "face": "CoSi(100)", "about": "Part of a network of reactions for the thermal atomic layer deposition of CoSi on itself. The slab was cut from the crystal at rev-vdW-DF2's lattice (a = 4.419 Å), and is 7.5 Å thick, with its lowest 50% of atoms held and Co and Si outermost. In rev-vdW-DF2 it had the lowest surface energy, by only 1 to 3%, of 29 endings of 6 low-index faces that aren't polar, each in its smallest cell, at chemical potentials midway between those of the film's equilibria with its two neighbouring solids. In rev-vdW-DF2's tests of this slab with Cl, CO and an adatom, a finer k-mesh than the energies' moved an energy of adsorption by up to 0.008 eV (0.5%), a wider cell (where the site was the same) by 0.005 eV (0.3%), and more held layers by 0.01 eV (0.7%), where the percentages are of those energies' mean size. The clean slab has no moment in rev-vdW-DF2, but r²SCAN+rVV10 has a magnetic state that is 20 meV an atom lower, which isn't used.", "method": "Plane-wave PAW DFT in our DFT code. rev-vdW-DF2 made the structures and vibrations, from starts that learned potentials proposed, and r²SCAN+rVV10, optB88-vdW and RPBE are single points on those structures. optB88-vdW is close kin to rev-vdW-DF2, so their agreement shows little. RPBE has no dispersion, so it binds large fragments too weakly, to the slab and to each other. A star marks what is adsorbed. Energies are electronic, with no zero-point energy unless they say so. PET-MAD ran with D3 dispersion. The slab is Co64Si64, with its lowest 64 atoms held, in a cell of 1.56 nm² by 25 Å, with a dipole correction. Its k-mesh is 2×2 shifted for structures and 2×2 shifted for energies, which are extrapolated from a Gaussian smearing of 0.2 eV. Each energy had a search for lower electronic states. rev-vdW-DF2's also tested for a magnet, and the other methods have spin only where it found one. In a bond or a structure the slab's atoms are marked (s) and the layer's (l), and z is from the slab's highest atom under the layer alone. Atoms count as bonded within 1.22 times the sum of their covalent radii plus 0.1 Å, and hollows of different stacking aren't told apart. Wavenumbers are with the slab held still, so by the reduced mass the stretch of a bond to one of its atoms is too low, by up to about half where that atom is much the lighter. The layer is held still too, so the stretch of a heavy atom's bond to one of its light atoms can be several times too low. The layer's copies are spectators, and whatever the equation names is added to them. Every structure has that same count, which stay whole on the slab but are arranged anew, and its energy is taken against the layer alone, as its own search arranged it, which needn't be the lowest way. What is added can squeeze the spectators into the rest of a small cell, which can cost more than on a wide face at this coverage. Only a metal atom that is added, bare or in a complex, may bond to spectators, and not if one of its ligands is their like. Any other bond to one counts as another species, and so as another step. Whether such a layer would form, or last at a process's temperature, isn't tested here. Each reactant and product is at its lowest found, in a cell of its own with the whole layer. But SiH2I2* was sought by landing the free molecule, so a lower form may lie behind a barrier. A path may pass through such a form, and the values still count from the given one.", "the_layer_alone_in_rev-vdW-DF2": {"copies_by_their_bonds": {"N to 1 Co; N to 1 Si": 5}}, "search": "The learned potential PET-MAD began 18 scans and 40 guesses with the bonds half made, tried tops in 64 further arrangements of the spectators, and refined the lowest. DFT tried 2 of its lowest paths, and a lower one may exist. Moves between sites, of the spectators too, are taken to be faster than the step.", "known_errors": ["Against 15 barriers of small molecules on Ru, Rh, Ir and NiAl, derived from measurements (three are those of functionals that match molecular beams, one of them RPBE), the mean absolute error was 0.41 eV (46% of the mean size) in rev-vdW-DF2, 0.50 (55%) in r²SCAN+rVV10, 0.35 (39%) in optB88-vdW and 0.16 (18%) in RPBE. On average rev-vdW-DF2 put the 7 from the gas 0.56 eV (77%) too low, the 5 splittings on the surface 0.29 eV (31%) too low and the 3 recombinations 0.28 eV (22%) too high. In rev-vdW-DF2, 29 differences between them of over 0.2 eV (0.87 on average) were 58% off, and 86% had the right sign. So rev-vdW-DF2 missed our pass mark (0.2 eV and 25%, with differences under 50% off and 85% right in sign). RPBE met it. Trends between faces are barely tested. No measured case had a halogen, a precursor or a large ligand, or was on Mo or a silicide.", "That check is of clean faces. Among spectators only two values were checked, water's binding among O on Ru and CO's barrier to burning among O on Rh (with 0.44 of a layer, against the measured 0.5), and the mean absolute error was 0.18 eV (20% of the mean size) in rev-vdW-DF2, 0.33 (37%) in r²SCAN+rVV10, 0.18 (21%) in optB88-vdW and 0.27 (30%) in RPBE. These are too few for a pass.", "A lower arrangement may exist. A fragment that is no step's reactant has seldom had such a start.", "Of 161 random states and tops on covered faces, a search twice as long from another seed found one lower by over 0.1 eV for 29 (18%), by 1.12 eV at most, and only a higher one for 25. It found one for 1 of the 2 that had none.", "In 14 random cases with no spin in the narrower cells, VASP's r²SCAN+rVV10 gave the saddles' heights over their two ends within 0.008 eV of this program's on average (1.0% of their mean size), and 0.04 eV at worst."], "outcome": "The top is a saddle that was converged on DFT's forces, with a negative curvature along its mode. DFT relaxations from its two sides gave the structures before and after it. Those could stop at 0.05 eV/Å, so either may be a shelf and no true minimum.", "top_above_the_reactants_eV": {"covered": {"rev-vdW-DF2": 0.5, "r²SCAN+rVV10": 0.3, "optB88-vdW": 0.79, "RPBE": 2.13, "range": "1.83 eV, 197% of their mean size (0.49 eV without RPBE)"}, "clean": {"rev-vdW-DF2": 0.61, "r²SCAN+rVV10": 0.73, "optB88-vdW": 0.56, "RPBE": 0.61}}, "top_above_the_free_molecule_eV": {"covered": {"rev-vdW-DF2": -0.08, "r²SCAN+rVV10": -0.32, "optB88-vdW": 0.02, "RPBE": 2.45, "range": "2.77 eV, 386% of their mean size (0.34 eV without RPBE)", "signs": "differ, but only by RPBE's"}, "clean": {"rev-vdW-DF2": -1.89, "r²SCAN+rVV10": -2.0, "optB88-vdW": -1.84, "RPBE": -0.61}}, "top_above_the_products_eV": {"covered": {"rev-vdW-DF2": 1.41, "r²SCAN+rVV10": 1.4, "optB88-vdW": 1.6, "RPBE": 1.65, "range": "0.25 eV, 17% of their mean size (0.20 eV without RPBE)"}, "clean": {"rev-vdW-DF2": 0.84, "r²SCAN+rVV10": 1.01, "optB88-vdW": 0.65, "RPBE": 0.77}}, "reaction_energy_eV": {"covered": {"rev-vdW-DF2": -0.9, "r²SCAN+rVV10": -1.1, "optB88-vdW": -0.81, "RPBE": 0.48, "range": "1.58 eV, 192% of their mean size (0.29 eV without RPBE)", "signs": "differ, but only by RPBE's"}, "clean": {"rev-vdW-DF2": -0.23, "r²SCAN+rVV10": -0.28, "optB88-vdW": -0.1, "RPBE": -0.15}}, "rise_of_the_top_from_the_clean_face_eV": {"rev-vdW-DF2": 1.81, "r²SCAN+rVV10": 1.67, "optB88-vdW": 1.86, "RPBE": 3.06, "range": "1.39 eV, 66% of their mean size (0.19 eV without RPBE)", "signs": "agree"}, "rates": {"about": "By transition-state theory, at kT/h over the highest in free energy of the top and the two sides, with no tunnelling, diffusion or count of equivalent paths. Where two fragments meet, a constant is per site, and is to be multiplied by both coverages. The adsorbate's atoms vibrate harmonically on a rigid slab, with imaginary modes and those under 50 cm⁻¹ raised to that, which understates the entropy of what is loosely bound. They leave out the layer's own vibrations and the entropy of its arrangements.", "°C": [200, 300, 400], "forward": {"rev-vdW-DF2_zero_point_change_to_the_top_eV": -0.08, "rev-vdW-DF2_prefactor_over_the_top_at_300_°C_per_s": "1.1e+12", "log10_rate_constant_per_s": {"rev-vdW-DF2": [7.5, 8.3, 8.9], "r²SCAN+rVV10": [9.6, 10.1, 10.4], "optB88-vdW": [4.4, 5.7, 6.7], "RPBE": [-9.9, -6.0, -3.3], "range": [19.5, 16.1, 13.7], "range_without_RPBE": [5.2, 4.4, 3.7]}}, "backward": {"rev-vdW-DF2_zero_point_change_to_the_top_eV": -0.03, "rev-vdW-DF2_prefactor_over_the_top_at_300_°C_per_s": "4.5e+12", "log10_rate_constant_per_s": {"rev-vdW-DF2": [-2.1, 0.5, 2.4], "r²SCAN+rVV10": [-2.0, 0.6, 2.4], "optB88-vdW": [-4.2, -1.2, 0.9], "RPBE": [-4.7, -1.7, 0.5], "range": [2.7, 2.3, 1.9], "range_without_RPBE": [2.2, 1.8, 1.5]}}, "from_the_gas": {"about": "Of an ideal gas that is trapped at every collision, and then either leaves or takes this step, on 15 sites a nm². It assumes a free way to where the path begins, which may be a ready hole in the layer, so the real chance may be orders of magnitude lower.", "collisions_per_site_and_s_at_10_Pa": [4800.0, 4400.0, 4000.0], "log10_chance_per_collision_if_the_way_in_is_free": {"rev-vdW-DF2": [-3.8, -3.8, -3.8], "r²SCAN+rVV10": [-1.2, -1.7, -2.0], "optB88-vdW": [-4.9, -4.7, -4.6], "RPBE": [-30.8, -26.2, -22.8], "range": [29.6, 24.5, 20.8], "range_without_RPBE": [3.7, 3.0, 2.6]}}}, "in_rev-vdW-DF2": {"apart": {"SiH2I2*": "it lies clear of the slab", "H*": "H to 1 Co", "SiHI2*": "Si to 1 Co"}, "along_the_path": {"before": {"eV_against_the_top_on_the_structures_mesh": -0.07, "parting_Si2–H3_Å": 1.83, "bonded": "I to 1 Co; Si to 1 Co and 1 Si; H to 1 Co"}, "top": {"eV_against_the_top_on_the_structures_mesh": 0.0, "parting_Si2–H3_Å": 2.32, "bonded": "I to 1 Co; Si to 1 Co and 1 Si; H to 1 Co"}, "after": {"eV_against_the_top_on_the_structures_mesh": -0.08, "parting_Si2–H3_Å": 2.66, "bonded": "I to 1 Co; Si to 1 Co and 1 Si; H to 2 Co"}}, "at_the_top": {"bonds_to_the_slab_Å": {"I1–Co(s)": [2.61], "Si2–Co(s)": [2.19], "Si2–Si(s)": [2.8], "H3–Co(s)": [1.54]}, "own_bonds_Å": {"I1–Si2": 2.68, "Si2–H4": 1.5, "Si2–I5": 2.65}, "bader_charge_e": -0.48, "bader_charges_e": {"I1": -0.35, "Si2": 1.23, "H3": -0.21, "H4": -0.64, "I5": -0.5}, "work_function_eV": {"the_layer_alone": 2.56, "with_it": 3.21}, "wavenumbers_cm-1": "388i 41 50 77 88 94 103 225 247 333 383 718 732 1740 2081", "to_the_nearest_spectators_Å": ["I1–H(l) 2.78", "I1–H(l) 2.92", "I1–H(l) 3.06"], "structure_Å": "I1 0.00 0.00 2.31; Si2 2.20 1.47 1.92; H3 3.76 2.76 0.77; H4 3.10 0.33 2.30; I5 2.36 2.35 4.41; Co(s) -0.66 -0.58 -0.15; Si(s) 3.45 0.31 -0.30; Co(s) 2.49 2.43 -0.03; H(l) -1.83 2.06 1.93; H(l) 1.71 -2.26 3.01; H(l) -0.52 -2.65 3.75"}}, "notes": ["SiH2I2* is bound differently on the clean face (I to 1 Co; Si to 1 Co and 1 Si; H to 1 Co; I to 1 Co and 1 Si), so the two faces' values are of unlike states.", "Some of the clean face's values are from a cell of another width.", "On the clean face, the Si–H distance is already 2.03 Å in the minimum before the saddle, which is past what counts as a bond. ", "In RPBE the reactant lies above the free molecule at this structure, so barriers and rates from that state mean little there."], "doubts": ["The barrier to getting through the layer from the gas has no estimate here, and may be what limits this step.", "Some of these results are doubtful; see the notes after them."], "notes_on_the_results": {"doubts": ["On PET-MAD 12 of 56 starts of SiH2I2* broke up, so it may split where it reaches the slab, as most of those starts put it in a ready hole in the layer. Its state is only the lowest that stayed whole.", "In rev-vdW-DF2 1 of 4 starts of SiH2I2* on the clean face didn't stay as they were. The lowest of those became SiHI2* + H*, 0.06 eV below the given state, which may be short-lived.", "On PET-MAD 35 of 112 starts of SiH2I2* on the clean face broke up, so it may split as it lands. Its state is only the lowest that stayed whole.", "In rev-vdW-DF2 the minimum just after the top is shallow, and lies about 1.32 eV above the products' own states. The way on from there wasn't followed, so the barrier may be too low."]}, "run_times": ["a search for a fragment's layers with the learned potential PET-MAD (248 atoms): 10,028 s on 16 vCPUs (AMD EPYC).", "anneals by molecular dynamics, and relaxations with a learned potential, and not DFT (203 atoms): 44 s on one shared H100.", "relaxations with a learned potential, and not DFT (203 atoms): 2 s on one shared H100.", "rev-vdW-DF2 relaxation of a slab in our DFT code, 4 runs (203 atoms): 464 to 829 s each on 16 vCPUs (AMD EPYC).", "rev-vdW-DF2 single point on a slab in our DFT code, with a search for lower electronic states, 4 runs (203 to 208 atoms): 195 to 6,560 s each on 16 vCPUs (AMD EPYC, Intel Xeon).", "a search for a fragment's poses with the learned potential PET-MAD (133 atoms): 1,487 s on 16 vCPUs (AMD EPYC).", "a search for a step's saddles with the learned potential PET-MAD, 2 runs (133 to 208 atoms): 1,823 to 4,313 s each on 16 vCPUs (Intel Xeon).", "a search for a fragment's poses among spectators with the learned potential PET-MAD (208 atoms): 3,007 s on 16 vCPUs (AMD EPYC).", "rev-vdW-DF2 search for a saddle and its ends in our DFT code, with the learned potential PET-MAD choosing the steps (208 atoms): 1,012 s on 16 vCPUs (AMD EPYC).", "r²SCAN+rVV10 single point on a slab in our DFT code, with a search for lower electronic states, 2 runs (203 to 208 atoms): 494 to 832 s each on 16 vCPUs (Intel Xeon).", "optB88-vdW single point on a slab in our DFT code, with a search for lower electronic states, 2 runs (203 to 208 atoms): 55 to 135 s each on 16 vCPUs (AMD EPYC, Intel Xeon).", "RPBE single point on a slab in our DFT code, with a search for lower electronic states, 2 runs (203 to 208 atoms): 40 to 147 s each on 16 vCPUs (AMD EPYC, Intel Xeon).", "rev-vdW-DF2 force constants of an adsorbate by finite differences in our DFT code (208 atoms): 1,202 s on 16 vCPUs (Intel Xeon)."]}